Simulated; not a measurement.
{"formula": "AgTaF6", "space_group": "R-3", "property": "effective masses", "method": {"name": "r²SCAN without spin–orbit coupling or phonons, as the bare bands' conductivity masses, averaged over each edge's carriers at 300 K", "program": "The DFT code and BoltzTraP2 26.3.1"}, "notes": ["A carrier's mass is the harmonic mean over directions.", "The distance to the next band is the least at one k-point, among the states within 0.1 eV of the edge.", "Spin–orbit coupling on its heavy atoms can change the masses markedly.", "Coordinates of k are in the reciprocal axes of the conventional cell.", "The remaining notes are on the crystal's structure and ground state.", "r²SCAN puts Cu's and Ag's filled d levels too high, so such a compound's gap is typically 1 to 2 eV too narrow, and can close.", "With spin–orbit coupling a gap in r²SCAN is usually too narrow, so it needn't be nearer the real one than the gap without."], "caution": "Some of these results are doubtful; see the notes after them.", "values": {"electron_mass_mₑ": 4.2, "electron_masses_by_direction_mₑ": {"in the ab plane": 4.6, "along c": 3.6}, "electron_density_of_states_mass_mₑ": 7.5, "effective_density_of_conduction_states_at_300_K_per_cm3": 5.2e+20, "conduction_bottom_at": "zone-boundary point k = (0, 0.5, 1)", "distance_to_the_next_conduction_band_eV": 0.11, "hole_mass_mₑ": 6.9, "hole_masses_by_direction_mₑ": {"in the ab plane": 7.8, "along c": 5.7}, "hole_density_of_states_mass_mₑ": 21, "effective_density_of_valence_states_at_300_K_per_cm3": 2.4e+21, "valence_top_at": "zone-boundary point k = (0.5, 0, 0.5)", "distance_to_the_next_valence_band_eV": 0.0}, "structure": {"cell": {"a": 5.273, "c": 16.139}, "sites": [["Ag", "3a", 0, 0, 0], ["Ta", "3b", 0, 0, 0.5], ["F", "18f", 0.0003, 0.2944, 0.5689]], "relaxed_in": "r²SCAN", "starting_structure": "a calculated one from the Alexandria database"}, "ground_state": {"method": "r²SCAN", "program": "dft", "energy_above_hull_meV_per_atom": 6, "magnetic_order": "none"}, "notes_on_the_results": {"notes": ["The remaining notes are on the crystal's structure and ground state.", "The crystal lies 6 meV per atom above another structure of this formula, a measured one (COD 1509333) in space group P4_2/mcm."], "on_the_method": {"known_error": "We have no test on bands as narrow as its electrons' and holes', whose masses depend strongly on the functional, and whose real carriers often hop as small polarons."}}, "run_times": {"this_property": ["r²SCAN single point with band energies, 2 runs (8 atoms, 81 k-points): 7 s (bands at 45 k-points) and 8 s (bands at 78 k-points) on 4 vCPUs (AMD EPYC).", "r²SCAN single point with band energies, 3 runs (8 atoms, 81 k-points): from 7 s (bands at 296 k-points) to 9 s (bands at 320 k-points) on 16 vCPUs (AMD EPYC), summing to 23 s.", "BoltzTraP2, band interpolation and Boltzmann transport (8 atoms, 6 bands, 379 irreducible k-points): 10 s on 4 vCPUs (AMD EPYC).", "Together these used 7.8 vCPU-minutes."]}}